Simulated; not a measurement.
{"formula": "TaReSi", "space_group": "Ima2", "property": "plasma frequency and Fermi velocity", "method": {"name": "r²SCAN", "program": "The DFT code and BoltzTraP2 26.3.1", "known_error": "In our tests on 28 metals, its plasma frequencies missed the measured ones by 13% in the median and were mostly too high, most of all in the magnets Fe and FeSn, at 1.7 and 2.6 times the measured."}, "notes": ["BoltzTraP2 interpolated the bands from 330 irreducible k-points. The sums over the Fermi surface are at 300 K, without spin–orbit coupling. The plasma frequency is Drude's, unscreened. All electrons are taken to have one mean free path λ, which isn't calculated. Correlations that make electrons heavier are left out."], "values": {"plasma_frequency_eV": 1.76, "rms_fermi_velocity_1e5_m_per_s": 2.76, "resistivity_times_mean_free_path_1e-16_ohm_m2": 49.1, "lowest_plasma_frequency_eV": 1.48, "highest_plasma_frequency_eV": 1.9, "resistivity_times_mean_free_path_along_best_axis_1e-16_ohm_m2": 40.5, "resistivity_times_mean_free_path_along_worst_axis_1e-16_ohm_m2": 64.9}, "structure": {"cell": {"a": 6.974, "b": 11.51, "c": 6.672}, "sites": [["Ta", "4b", 0.25, 0.0031, 0], ["Ta", "4b", 0.25, 0.2143, 0.3782], ["Ta", "4b", 0.25, 0.6957, 0.8836], ["Re", "4a", 0, 0, 0.3375], ["Re", "8c", 0.0334, 0.6269, 0.2151], ["Si", "4b", 0.25, 0.0259, 0.6011], ["Si", "8c", 0.0044, 0.6676, 0.5864]], "relaxed_in": "r²SCAN", "starting_structure": "a calculated one from the Materials Project"}, "ground_state": {"method": "r²SCAN", "program": "dft", "energy_above_hull_meV_per_atom": 0, "magnetic_order": "none"}, "notes_on_the_results": {"notes": ["The plasma frequency is 1.90 eV along b, 1.87 along a and 1.48 along c, with a root mean square of 1.76. On their own k-mesh, these sums have 0.23 states per eV and atom at the Fermi level.", "The resistivity times λ is 40.5 × 10⁻¹⁶ Ω m² along b, 47.6 along a and 64.9 along c, with a harmonic mean of 49.1.", "The remaining notes are on the crystal's structure and ground state.", "Spin–orbit coupling takes the ground state's density of states at the Fermi level from 0.27 to 0.33 per eV per atom."]}, "run_times": {"this_property": ["r²SCAN single point with band energies, 5 runs (18 atoms, 180 k-points): from 25 s (bands at 58 k-points) to 60 s (bands at 320 k-points) on 16 vCPUs (AMD EPYC), summing to 3.7 min.", "BoltzTraP2, band interpolation and Boltzmann transport, 3 runs (18 atoms, 7 bands): from 3 s (58 irreducible k-points) to 3 s (330 irreducible k-points) on 4 vCPUs (Intel Xeon), summing to 9 s.", "Together these used 59 vCPU-minutes."]}}